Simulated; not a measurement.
{"formula": "LaAu2Zn6", "space_group": "P4/mmm", "property": "electric field gradients and quadrupole couplings", "method": {"name": "r²SCAN", "program": "dft", "known_error": "These runs use's own PAW data, which differ from the ground state's."}, "notes": ["The gradients are for atoms at rest. Vzz is the tensor's principal value of largest size. A coupling is the size of eQVzz/h, for the isotope's tabulated quadrupole moment Q (Stone, IAEA, INDC(NDS)-0833, 2021). A site's number counts its element's sites in the structure's order.", "Spin–orbit coupling is left out, which can move the gradients at and beside Au. In our tests it moved some heavy elements' by next to nothing, and Bi's in Bi₂Se₃ by over half."], "caution": "Some of these results are doubtful; see the notes after them.", "structure": {"cell": {"a": 4.233, "c": 8.971}, "sites": [["La", "1a", 0, 0, 0], ["Au", "2h", 0.5, 0.5, 0.1523], ["Zn", "1b", 0, 0, 0.5], ["Zn", "1d", 0.5, 0.5, 0.5], ["Zn", "4i", 0, 0.5, 0.3214]], "relaxed_in": "r²SCAN", "starting_structure": "a calculated one from the Alexandria database"}, "values": {"sites": {"La": {"Vzz_1e21_V_per_m2": 8.51, "asymmetry": 0.0, "isotope": "139La", "quadrupole_coupling_size_MHz": 42.4, "highest_NQR_line_MHz": 9.08}, "Au": {"Vzz_1e21_V_per_m2": -11.2, "asymmetry": 0.0, "Vzz_axis": "along c (towards a neighbouring Au)", "isotope": "197Au", "quadrupole_coupling_size_MHz": 148, "highest_NQR_line_MHz": 74.0}, "Zn1": {"Vzz_1e21_V_per_m2": 0.28, "asymmetry": 0.0, "isotope": "67Zn", "quadrupole_coupling_size_MHz": 0.818, "highest_NQR_line_MHz": 0.245}, "Zn2": {"Vzz_1e21_V_per_m2": 1.43, "asymmetry": 0.0, "isotope": "67Zn", "quadrupole_coupling_size_MHz": 4.23, "highest_NQR_line_MHz": 1.27}, "Zn3": {"Vzz_1e21_V_per_m2": 2.5, "asymmetry": 0.41, "isotope": "67Zn", "quadrupole_coupling_size_MHz": 7.38, "highest_NQR_line_MHz": 2.15}}}, "ground_state": {"method": "r²SCAN", "program": "dft", "energy_above_hull_meV_per_atom": 67, "magnetic_order": "none"}, "notes_on_the_results": {"notes": ["By Löwdin's projections in the DFT code, Au's d orbitals hold 9.69 electrons, and dxy + dx²−y² − (dxz + dyz)/2 − dz² is 0.00, with z along the axis of Vzz. These counts move charge from anions to cations, so they compare only between sites with like neighbours, and to about 0.03 electron. A positive imbalance makes Vzz more positive, but uneven p orbitals, which aren't counted, often outweigh it.", "The gradient at Au is less sure than the known error says. Those of linear gold(I) were 11 to 38% too small, and those of square-planar gold(III) up to 1.9 mm/s off, most of all where the measured one is near zero.", "At La, Zn1, Zn2 and Zn3, a coarser mesh of k-points may change the gradient by up to a quarter, or by 0.04 × 10²¹ V/m² where it is small."]}, "run_times": {"this_property": ["r²SCAN single point with electric field gradients (9 atoms, 2,352 k-points): 1.8 min on 4 vCPUs (Intel Xeon).", "r²SCAN single point with electric field gradients on a coarser k-mesh as a check (9 atoms, 1,152 k-points): 50 s on 4 vCPUs (Intel Xeon).", "r²SCAN single point (9 atoms, 576 k-points): 30 s on 4 vCPUs (Intel Xeon).", "Together these used 12 vCPU-minutes."]}}